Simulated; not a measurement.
{"formula": "C11H9F2NO2", "space_group": "P-1", "property": "spin–orbit splittings at the band edges", "method": {"name": "r²SCAN with spin–orbit coupling", "program": "dft", "known_error": "In our tests on 11 semiconductors with no atom heavier than tellurium, r²SCAN's split-off energies were typically 5% under the measured ones (in Carrier and Wei, arXiv:cond-mat/0403409), while its gaps are usually too narrow, and its spin splittings have had only one test against measurement (Sakano et al., arXiv:1205.3005)."}, "notes": ["The bands, and so the gap, were made self-consistent with spin–orbit coupling, with no atom moved.", "The crystal has an inversion, which with time reversal keeps every level twofold, so no band's spins are split.", "Coordinates of k are in the reciprocal axes of the conventional cell.", "The remaining notes are on the crystal's structure and ground state.", "In a crystal of molecules, the gap in r²SCAN+rVV10 was typically 35 to 45% narrower than by G₀W₀ in our tests."], "values": {"r²SCAN_gap_without_the_coupling_eV": 2.78, "r²SCAN_gap_with_the_coupling_eV": 2.79, "valence_top_at": "zone-boundary point k = (0, 0.5, 0)", "conduction_bottom_at": "near k = (0.48, −0.5, 0.21)", "valence_spin_splitting_meV": 0, "valence_spin_splitting_coefficient_α_eV_Å": 0, "conduction_spin_splitting_meV": 0, "conduction_spin_splitting_coefficient_α_eV_Å": 0}, "structure": {"cell": {"a": 5.26, "b": 7.894, "c": 12.194, "alpha": 109.84, "beta": 92.55, "gamma": 101.47}, "sites": [["C", "2i", 0.0076, 0.0982, 0.1744], ["C", "2i", 0.0099, 0.0771, 0.2822], ["C", "2i", 0.2135, 0.6669, 0.1886], ["C", "2i", 0.227, 0.2006, 0.1442], ["C", "2i", 0.2368, 0.1615, 0.3633], ["C", "2i", 0.2665, 0.6621, 0.3786], ["C", "2i", 0.3103, 0.1718, 0.4791], ["C", "2i", 0.3682, 0.7568, 0.1145], ["C", "2i", 0.4381, 0.7204, 0.4873], ["C", "2i", 0.4532, 0.2864, 0.2216], ["C", "2i", 0.4548, 0.2665, 0.3312], ["H", "2i", 0.0307, 0.7123, 0.2012], ["H", "2i", 0.1608, 1.0018, 0.6957], ["H", "2i", 0.1658, 0.9633, 0.8891], ["H", "2i", 0.1718, 0.5167, 0.1466], ["H", "2i", 0.1783, 0.5797, 0.5757], ["H", "2i", 0.1961, 0.1117, 0.5335], ["H", "2i", 0.2163, 0.2134, 0.0586], ["H", "2i", 0.4249, 0.9078, 0.1527], ["H", "2i", 0.3781, 0.6337, 0.8007], ["O", "2i", 0.0449, 0.5668, 0.3605], ["O", "2i", 0.3755, 0.7251, 0.2983], ["N", "2i", 0.3528, 0.6641, 0.5768], ["F", "2i", 0.2224, 0.7069, 0.0082], ["F", "2i", 0.4092, 0.3087, 0.9068]], "relaxed_in": "r²SCAN+rVV10", "starting_structure": "a measured one from the Crystallography Open Database"}, "ground_state": {"method": "r²SCAN+rVV10", "program": "dft", "energy_above_hull_meV_per_atom": 262, "magnetic_order": "none"}, "notes_on_the_results": {"notes": ["Without the coupling, neither edge is a threefold level that lies clear of the other bands, so no split-off energy is given.", "The remaining notes are on the crystal's structure and ground state.", "Its volume ends 9% smaller than in the measured structure from which it began. The calculation leaves out thermal and zero-point expansion."]}, "run_times": {"this_property": ["r²SCAN single point, 2 runs (50 atoms): 7 s (24 k-points) and 21 s (105 k-points) on 16 vCPUs (AMD EPYC).", "r²SCAN single point with band energies, 3 runs (50 atoms, 24 k-points): from 9 s (bands at 15 k-points) to 23 s (bands at 111 k-points) on 16 vCPUs (AMD EPYC), summing to 50 s.", "r²SCAN+SOC single point with band energies (50 atoms, 24 k-points, with a search for the band edges over many further k-points): 22 s on 16 vCPUs (AMD EPYC).", "Together these used 27 vCPU-minutes."]}}